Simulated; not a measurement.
{"formula": "In2Se3", "space_group": "P6_1", "property": "surface energy and band edges", "of": {"face": "(1 0 -1 0)", "termination": "Se, with In2Se3 at 0.16 Å beneath it as cut"}, "method": {"name": "r²SCAN+rVV10 on a slab, with HSE06 for the band edges that are marked so", "program": "dft", "known_error": "In our tests on ten faces, ionisation energies were on average 0.4 eV off in HSE06 and 0.8 in r²SCAN, and up to 1.1 and 1.7 too low (MgO), and seven faces' affinities 0.3 and 0.4 eV off on average, and up to 0.9 and 1.2; the surface energy is untested."}, "notes": ["The band edges are the crystal's own, and leave out the face's states in the gap.", "The cut breaks 5.8 In–Se (2.58 to 2.65 Å) bonds per nm², for the two new faces together.", "The slab is bare and stoichiometric. A learned potential (PET-OMat) chose its cut and starting positions, from which r²SCAN+rVV10 relaxed it, with its middle held. A reconstruction may have been missed.", "The remaining notes are on the crystal's structure and ground state.", "The gap in r²SCAN+rVV10 is typically 20 to 30% too narrow, by our tests."], "structure": {"cell": {"a": 7.192, "c": 19.346}, "sites": [["In", "6a", 0.0096, 0.3109, 0], ["In", "6a", 0.0167, 0.6717, 0.1389], ["Se", "6a", 0.0305, 0.6643, 0.3514], ["Se", "6a", 0.0418, 0.6946, 0.0029], ["Se", "6a", 0.0748, 0.346, 0.1462]], "relaxed_in": "r²SCAN+rVV10", "starting_structure": "a measured one from the Crystallography Open Database", "slab": {"atoms": 90, "thickness_A": 18.7, "surface_cell": {"a": 7.19, "b": 19.35, "gamma": 90.0}}}, "values": {"surface_energy_J_per_m2": 0.49, "ionisation_energy_eV": 6.04, "electron_affinity_eV": 4.54, "ionisation_energy_hse06_eV": 6.31, "electron_affinity_hse06_eV": 4.36, "gap_at_face_eV": 1.29, "filled_surface_states_above_valence_top_eV": 0.21, "tensile_surface_stress_averaged_over_directions_N_per_m": 0.5, "outer_atoms_move_out_from_slab_middle_A": {"Se": 0.02}}, "measured": ["Measured on In2Se3 (α): electron affinity 3.6 eV (nanostructure, 57 nm thick nanosheet)."], "ground_state": {"method": "r²SCAN+rVV10", "program": "dft", "energy_above_hull_meV_per_atom": 0, "magnetic_order": "none"}, "notes_on_the_results": {"notes": ["Another cut of this face gives 0.5 J/m²."]}, "run_times": {"this_property": ["The learned potential PET-OMat, first guess at the structure, which DFT may not use (30 atoms): 12 s on 4 vCPUs (Intel Xeon).", "The learned potential PET-OMat, screening and relaxations of candidate slabs, 5 runs: from 2.0 min (at most 128 atoms, 1 face) to 5.6 min (at most 182 atoms, 1 face) on 16 vCPUs, summing to 19 min.", "r²SCAN+rVV10 single point, 24 runs: from 23 s (30 atoms, 28 k-points) to 6.8 min (180 atoms, 4 k-points, cell with vacuum) on 16 vCPUs (AMD EPYC), summing to 51 min.", "r²SCAN+rVV10 single point, 3 runs (30 atoms): from 31 s (18 k-points) to 48 s (24 k-points) on 4 vCPUs (AMD EPYC), summing to 2.0 min.", "r²SCAN+rVV10 single point (180 atoms, 12 k-points, cell with vacuum): 30 min on 32 vCPUs (Intel Xeon).", "r²SCAN+rVV10 relaxation in a fixed cell, 8 runs (cell with vacuum): from 63 s (60 atoms, 3 k-points, 7 steps) to 6.4 min (180 atoms, 2 k-points, 9 steps) on 16 vCPUs (AMD EPYC), summing to 24 min.", "r²SCAN+rVV10 single point with band energies, 4 runs: from 13 s (30 atoms, 32 k-points, bands at 1 k-point) to 9.5 min (150 atoms, 4 k-points, bands at 9 k-points, cell with vacuum) on 16 vCPUs (AMD EPYC), summing to 18 min.", "r²SCAN+rVV10 single point with band energies (180 atoms, 4 k-points, bands at 10 k-points, cell with vacuum): 8.8 min on 32 vCPUs (AMD EPYC).", "r²SCAN+rVV10 single point with band energies (30 atoms, 18 k-points, bands at 1 k-point): 32 s on 4 vCPUs (AMD EPYC).", "HSE06 single point (30 atoms, 18 k-points): 49 s on 32 vCPUs (AMD EPYC).", "HSE06 single point, 3 runs (cell with vacuum): from 14 min (60 atoms, 2 k-points) to 73 min (60 atoms, 3 k-points) on 32 vCPUs, summing to 1.8 h.", "HSE06 single point, out of memory (120 atoms, 2 k-points, cell with vacuum): 11 s on 16 vCPUs (AMD EPYC).", "Together these used 108 vCPU-hours.", "These runs were for 6 cuts of its faces together."]}}